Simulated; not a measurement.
{"formula": "GaAs", "space_group": "F-43m", "property": "the elastic constants, and the bulk, shear and Young's moduli", "method": {"name": "small strains, starting from the crystal as relaxed in BLYP", "program": "our DFT code", "run_in": "BLYP", "as_run": ["Our DFT code strained the relaxed crystal, in BLYP."], "in_general": "The cell is strained slightly along each independent direction, its atoms are relaxed, and the elastic constants are read from the stresses, in the ground state's own method and magnetic order. The moduli are Hill's means for a dense polycrystal at 0 K. They say how a perfect crystal gives at first, and nothing of when it yields or breaks. Our DFT code, VASP or ABINIT gives the forces and stresses, and our own scripts fit the constants to them. Outside our DFT code they also relax the atoms, and they correct VASP's stress for its cutoff."}, "notes": ["Our DFT code strained the relaxed crystal, in BLYP."], "values": {"bulk_modulus_in_GPa": 50, "shear_modulus_in_GPa": 38, "Young's_modulus_in_GPa": 90}, "structure": {"cell": {"a": 5.859}, "sites": [["Ga", "4a", 0, 0, 0], ["As", "4c", 0.25, 0.25, 0.25]], "relaxed_in": "BLYP", "starting_structure": "a measured one from the Crystallography Open Database"}, "notes_on_the_results": {"notes": ["Elastic constants in GPa (atoms relaxed under strains of about 2%): C₁₁ = 86.0, C₁₂ = 31.3, C₄₄ = 46.4.", "A polycrystal, by Hill's mean: bulk modulus 49.5 GPa, shear modulus 37.6 GPa, Young's modulus 90.0 GPa, Poisson's ratio 0.20."]}, "run_times": {"this_calculation": ["Our DFT code, BLYP relaxation in a fixed cell for the elastic constants, 2 runs (2 atoms, 20×20×20 k-mesh, 3 steps): 17 to 42 s each on 16 vCPUs (Intel Xeon)."]}}